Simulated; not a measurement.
{"film": "amorphous In–Ga–Zn oxide (In:Ga:Zn = 2:1:3)", "defect": "one N in place of an O", "series": "N atoms in place of O in amorphous In–Ga–Zn oxide (In:Ga:Zn = 2:1:3), from site to site", "method": "Plane-wave PAW DFT in our DFT code, at the one k-point (¼, ¼, ¼) and at the film's own fixed lattice. r²SCAN found the structures, with the middle of a smooth cutoff at 330 eV in the searches and then at 540 eV. HSE06, DD-PBE0 and HISS are single points at those structures, at 510 eV. DD-PBE0 has 1/ε∞ = 0.26 of exact exchange, by the film's calculated ε∞, and HISS is a double range-separated hybrid. An even number of electrons was relaxed without spin, and then tested for a lower magnetic state in r²SCAN, but not in the hybrids. \"HSE06, relaxed\" is no single point, but has each structure converged again in HSE06. At each charge DFT relaxed starting structures about the site. Where a first round of those gave a form of the wanted sort, with an even number of electrons, a learned potential proposed more. The lowest form of that sort was taken, which needn't be the lowest in the cell. Where hops were searched, it then settled, step by step, into any lower minimum that it reaches with its charge kept, either over less than 0.2 eV or, if that minimum is no hop away, by a way no higher than its lowest hop. The film wasn't annealed about it. At −1 it's the ion N³⁻ at the chosen O's site, or within 2.5 Å of it. At 0 that N has one hole, and at +1 it's bonded to a neighbouring O, wherever the two then lie. A lone N with two holes, or one that is bonded to several O, wasn't searched. A single hole counts as trapped if two atoms have at least 0.45 of its spin in r²SCAN, by Hirshfeld's moments. r²SCAN tends to spread a hole, and to distort the film too little about it. It may find none where a hybrid would, and the hybrids' single points may bind one too weakly. That, or a missed form, would make the correlation energy U too low. A formation energy has the Fermi level at the same method's conduction edge, counts N from ½N₂ and O from ½O₂ at rest, and has Kumagai and Oba's correction for a charge's images. A level (q/q′) is the Fermi level at which those charges' lowest forms tie. Unless they say otherwise, levels are counted from the same method's conduction edge in the perfect cell, with its atoms at rest, so a positive one is in the band. The valence edge is that cell's highest filled level, and a level under it means that the holes would rather be in the band. Two charges' forms may lie at different places, and what is calculated from both then includes the energy of that move. The edges are from a 2×2×2 mesh through Γ. Electrons that spread over more than a quarter of the atoms are the band's, and give no value. Atoms' charges and spins, lengths and harmonic wavenumbers are r²SCAN's, the last with all but the defect's own atoms held. A free energy adds the ideal gases, those atoms' modes and an O₂'s spin states, less the chosen O's three modes for each O of the film that those atoms include or replace, and no other change in the film's vibrations or edges. To see whether the glass itself had relaxed, each of r²SCAN's forms was undone and relaxed, which can miss a gain. A form one hop away wasn't, and may include one. It's the end of a hop that was recorded, and others may end lower. In, Ga and Zn count as bonded to O, F or N within 2.65, 2.35 and 2.5 Å, and to Cl within 0.35 more. Two anions are bonded within 2.1 Å, or 2.3 with Cl. A metal's count of O leaves out an added O₂. Its bond to O is broken or made if it passes that length by 0.15 Å on both sides. Coordinates are in Å from the middle of the defect's anions, or from the O that has most of a lone hole, as are a form's distances to the chosen site and to other forms. The film's change leaves out any atom that is added or taken out, with its bonds.", "film's_making": "The film is modelled by 7 cubic, periodic and stoichiometric cells of 162 atoms, with no surface and no hydrogen of their own. A learned potential cooled each from a melt, at 10 K/ps from 1,900 to 700 K, at no pressure. 3 more of this film's cells were dropped for beginning to crystallise. r²SCAN relaxed the cells to zero pressure, though a cube keeps a shear stress of about 1 GPa, and aged them: it put a vacancy (neutral, and +2) or a proton at each O, or a hydride beside each metal atom, relaxed, undid that and relaxed again, and kept any form that was over 0.04 eV lower with no O–O or metal–metal bond. A wider search can still find lower ones. A sputtered or ALD film isn't made so, and its structure may differ.", "known_errors": "At 30 sites of ten such defects in three compositions, r²SCAN's search was repeated with up to twice the starts and other random shakes. Of their 55 forms, 51 kept their energy within 0.05 eV. The other four differed by 0.3 to 0.5 eV (20 to 35% of r²SCAN's mean gap), two each way, so a search can miss a lower form. In cells four times as large, relaxed again in r²SCAN at the lower cutoff and with no new search, 55 formation energies moved by 0.13 eV, and 39 levels by 0.12 (root mean squares; both about 9% of that gap). Those of charged added O, of two holes and of two trapped electrons moved by up to 0.5. At the same structures, 16 r²SCAN levels differed in VASP by 0.04 eV, and 47 formation energies by 0.08 (root mean squares; 3 and 6% of that gap). From each method's conduction edge, 27 two-electron levels of added O, and of N, F or Cl in an O's place, lay on average 0.60 eV higher in r²SCAN than in the RPA with G₀W₀'s edge, and 0.42 higher in HSE06 (20 and 14% of G₀W₀'s gap). DD-PBE0's and HISS's differed from the RPA's by 2 and 4% of it (root mean squares).", "lab_check": "No energy or level of this defect in an amorphous film was compared with a measurement, so those and their trends with composition are unchecked. In crystals, the enthalpies of making Zn₃N₂, GaN and InN from their metals' oxides and N₂, with O₂ given off, were compared with measured ones, at 298 K and with r²SCAN's harmonic modes. HSE06's were 8% too low (0.39 eV for each N; a root mean square), which misses our bar of 0.2 eV, DD-PBE0's 8%, r²SCAN's 6% and HISS's 3%. HSE06's changes between metals were off by 22% of the measured changes, within our bar of 50%. In crystalline ZnO, the (0/−1) level's depth under the conduction edge was compared with a measured optical threshold. HSE06's was 45% too shallow (0.95 eV), which misses our bar of 0.3 eV, r²SCAN's 72%, DD-PBE0's 30% and HISS's 27%, though a threshold can overstate a level's depth. There HSE06 puts most of the neutral form's hole on N, as is observed. The level's change between oxides is unchecked. HSE06's gap of amorphous InGaZnO₄ is 21% under measured ones, and DD-PBE0's and HISS's are 8 to 9% over.", "cell": {"atoms": "In24 Ga12 Zn36 O90", "side_Å": 12.56, "film's_density_g/cm³": 6.06}, "site": "cell 1, site 143 (InZn2), an O that was chosen at random, apart from its cell's others", "that_O_in_the_perfect_film": {"its_metals_(and_how_many_O_each_has)": "Zn at 1.85 Å (3 O), Zn at 2.10 Å (5 O), In at 2.15 Å (6 O)", "Bader_charge_e": -1.26, "electron's_potential_energy_over_the_mean_at_O_eV": -0.0, "atoms_within_3.5_Å_of_it_xyz": "O 0.00 0.00 0.00; Zn 1.50 0.20 -1.07; Zn 0.32 -2.00 0.56; In -1.39 0.58 -1.53; In -1.30 2.03 1.36; O 0.40 -1.42 2.44; O 0.67 1.47 -2.49; O -1.43 2.52 -0.71; O -1.26 -1.38 -2.35; Zn 1.03 0.41 2.80; O -1.64 -2.61 1.02; O -1.38 0.65 2.90; O 0.78 2.25 2.25; O -3.33 -0.35 -0.50; O 0.44 -3.23 -0.91"}, "cell's_gap_eV": {"r²SCAN": 0.93, "HSE06": 2.02, "DD-PBE0": 2.81, "HISS": 2.91, "HSE06, relaxed": 2.08}, "calculated_static_permittivity_in_the_correction": 14.4, "charges": [{"charge": "+1", "starting_structures": "33", "it_is": "N bonded to an O", "bonds": ["O–N at 1.547 Å"], "its_anions": [{"atom": "O", "its_metals_(and_how_many_O_each_has)": "Zn at 2.03 Å (5 O), Zn at 2.05 Å (4 O), In at 2.37 Å (5 O)", "Bader_charge_e": -0.9}, {"atom": "N", "its_metals_(and_how_many_O_each_has)": "Zn at 1.90 Å (2 O), Zn at 2.09 Å (4 O), In at 2.23 Å (5 O)", "Bader_charge_e": -0.85}], "from_the_chosen_site_Å": 0.85, "film's_change": {"furthest_move": "O by 1.71 Å", "move_over_0.5_Å": "2 O and 2 Zn", "bonds_broken": "1 In–O and 2 Zn–O", "bonds_made": "3 Zn–O"}, "atoms_within_3.5_Å_xyz": "O 0.15 0.59 0.47; N -0.15 -0.59 -0.47; Zn 1.20 -0.53 -1.81; Zn 0.55 -0.22 2.28; Zn 1.68 1.92 0.13; Zn 0.00 -2.57 0.17; In -1.67 0.03 -1.98; In -2.03 1.38 0.93; O -1.77 0.01 2.43; O -2.10 1.87 -1.09; O 0.01 -2.10 2.17; O 0.23 0.96 -2.98; O 2.50 -0.55 1.99; O 0.60 3.32 -0.65", "its_own_atoms'_wavenumbers_cm⁻¹": [716, 572, 502, 426, 350, 296], "highest_filled_Kohn–Sham_level,_where_it's_over_the_valence_edge_and_lies_at_the_defect,_from_the_conduction_edge_eV": {"HSE06, relaxed": -1.89}, "formation_energy_eV": {"r²SCAN": 4.78, "HSE06": 4.86, "DD-PBE0": 5.22, "HISS": 5.5, "HSE06, relaxed": 4.86}, "of_which_the_images'_correction_in_r²SCAN_eV": 0.1, "to_add_for_a_free_energy_eV": {"against": "1 bar of N₂ and 0.2 bar of O₂", "100 °C": -0.04}}, {"charge": "0", "starting_structures": "8, of which 1 shared their charge with a band, or had no bond to hold it", "its_anions": [{"atom": "N", "its_metals_(and_how_many_O_each_has)": "Zn at 1.88 Å (2 O), Zn at 2.00 Å (4 O), In at 2.17 Å (5 O)", "Bader_charge_e": -1.13, "spin": 0.73}], "atoms_with_at_least_0.1_of_the_hole's_spin": [{"atom": "N", "its_metals_(and_how_many_O_each_has)": "Zn at 1.88 Å (2 O), Zn at 2.00 Å (4 O), In at 2.17 Å (5 O)", "Bader_charge_e": -1.13, "spin": 0.73, "is_the_defect's_own_atom": true}], "from_the_chosen_site_Å": 0.22, "film's_change": {"furthest_move": "O by 0.14 Å"}, "atoms_within_3.5_Å_xyz": "N 0.00 0.00 0.00; Zn 1.50 0.35 -1.07; Zn 0.30 -1.86 0.67; In -1.47 0.78 -1.39; O -1.30 -1.21 -2.20; O 0.33 -1.26 2.58; O 0.66 1.72 -2.43; In -1.45 2.25 1.52; Zn 0.95 0.58 2.90; O -1.52 2.71 -0.55; O -1.68 -2.47 1.13; O 0.46 -3.10 -0.80; O -1.44 0.82 2.99; O 0.69 2.41 2.32; O -3.41 -0.16 -0.38; In -2.58 -2.21 -0.79", "formation_energy_eV": {"r²SCAN": 4.51, "HSE06": 4.6, "DD-PBE0": 4.6, "HISS": 4.67, "HSE06, relaxed": 4.58}}, {"charge": "−1", "starting_structures": "25", "it_is": "a nitride ion", "its_anions": [{"atom": "N", "its_metals_(and_how_many_O_each_has)": "Zn at 1.88 Å (2 O), Zn at 2.04 Å (4 O), In at 2.14 Å (5 O), In at 2.30 Å (5 O)", "Bader_charge_e": -1.48}], "from_the_chosen_site_Å": 0.19, "film's_change": {"furthest_move": "O by 0.45 Å", "bonds_broken": "1 In–O", "bonds_made": "1 In–O and 1 Ga–O"}, "atoms_within_3.5_Å_xyz": "N 0.00 0.00 0.00; Zn 1.55 0.16 -1.05; Zn 0.36 -1.95 0.46; In -1.30 0.44 -1.64; In -1.01 1.71 1.15; O -1.31 2.46 -0.93; O 0.96 -1.57 2.32; Zn 1.23 0.32 2.78; O 0.83 1.38 -2.64; O -1.19 0.42 2.83; O -1.16 -1.49 -2.56; O 0.98 2.13 2.22; O -1.52 -2.74 1.06; O -3.21 -0.57 -0.60; O 0.14 -3.26 -0.98", "its_own_atoms'_wavenumbers_cm⁻¹": [575, 547, 412], "highest_filled_Kohn–Sham_level,_where_it's_over_the_valence_edge_and_lies_at_the_defect,_from_the_conduction_edge_eV": {"r²SCAN": -0.58, "HSE06": -1.51, "DD-PBE0": -2.28, "HISS": -2.28, "HSE06, relaxed": -1.57}, "formation_energy_eV": {"r²SCAN": 4.05, "HSE06": 3.85, "DD-PBE0": 3.53, "HISS": 3.68, "HSE06, relaxed": 3.81}, "of_which_the_images'_correction_in_r²SCAN_eV": 0.11, "to_add_for_a_free_energy_eV": {"against": "1 bar of N₂ and 0.2 bar of O₂", "100 °C": -0.05}}], "between_the_charges'_forms_in_r²SCAN_Å": {"+1 and 0": 1.0, "+1 and −1": 0.8, "0 and −1": 0.4}, "levels_from_the_conduction_edge_eV": {"(+1/−1)": {"r²SCAN": -0.37, "HSE06": -0.5, "DD-PBE0": -0.84, "HISS": -0.91, "HSE06, relaxed": -0.52}, "(+1/0)": {"r²SCAN": -0.27, "HSE06": -0.26, "DD-PBE0": -0.62, "HISS": -0.83, "HSE06, relaxed": -0.28}, "(0/−1)": {"r²SCAN": -0.47, "HSE06": -0.75, "DD-PBE0": -1.07, "HISS": -0.99, "HSE06, relaxed": -0.77}}, "those_levels_over_the_valence_edge_eV": {"(+1/−1)": {"r²SCAN": 0.56, "HSE06": 1.52, "DD-PBE0": 1.96, "HISS": 2.0, "HSE06, relaxed": 1.55}, "(+1/0)": {"r²SCAN": 0.66, "HSE06": 1.76, "DD-PBE0": 2.19, "HISS": 2.09, "HSE06, relaxed": 1.8}, "(0/−1)": {"r²SCAN": 0.46, "HSE06": 1.27, "DD-PBE0": 1.74, "HISS": 1.92, "HSE06, relaxed": 1.3}}, "correlation_energy_U,_the_second_electron's_level_less_the_first's_eV": {"r²SCAN": -0.2, "HSE06": -0.49, "DD-PBE0": -0.46, "HISS": -0.16, "HSE06, relaxed": -0.49}, "stablest_of_these_charges_at_the_conduction_edge,_before_any_hop": {"r²SCAN": "−1", "HSE06": "−1", "DD-PBE0": "−1", "HISS": "−1", "HSE06, relaxed": "−1"}, "those_methods_agree_on_it": true, "formation_energy_of_this_site's_bare_vacancy,_before_any_settling_elsewhere,_by_charge_eV": {"+2": {"r²SCAN": 2.46, "HSE06": 2.36, "DD-PBE0": 3.05, "HISS": 3.21, "HSE06, relaxed": 2.41}, "0": {"r²SCAN": 2.93, "HSE06": 2.51, "DD-PBE0": 2.53, "HISS": 2.75, "HSE06, relaxed": 2.52}}, "energy_of_filling_it_from_½N₂,_with_electrons_at_the_conduction_edge_eV": {"from charge 0 to −1": {"r²SCAN": 1.12, "HSE06": 1.34, "DD-PBE0": 1.0, "HISS": 0.93, "HSE06, relaxed": 1.29}, "from charge +2 to −1": {"r²SCAN": 1.59, "HSE06": 1.49, "DD-PBE0": 0.48, "HISS": 0.48, "HSE06, relaxed": 1.4}}, "note_on_the_runs": "A run of rough relaxations has up to four, with the time of all and the steps of the longest.", "run_times": ["rough r²SCAN relaxations of a search, in our DFT code, 33 runs (162 atoms): 68 to 1,407 s each on 4 vCPUs (AMD EPYC, Intel Xeon).", "relaxations with a learned potential, and not DFT, 2 runs (162 atoms): 6 to 7 s each on one shared H100.", "r²SCAN relaxation and single point, in our DFT code, 5 runs (162 atoms): 161 to 320 s each on 8 vCPUs (AMD EPYC).", "single points in HSE06, DD-PBE0, HISS, with the search for lower states, in our DFT code, 3 runs (162 atoms): 45 to 105 s each on one H100.", "HSE06 relaxation and single point, in our DFT code, 3 runs (162 atoms): 25 to 63 s each on one H100.", "r²SCAN force constants by finite differences, in our DFT code, 3 runs (162 atoms): 276 to 727 s each on 8 vCPUs (Intel Xeon).", "the molecule N₂ in each method, with its modes, in our DFT code (2 atoms): 130 s on 8 vCPUs (AMD EPYC).", "the molecule O₂ in each method, in our DFT code (2 atoms): 46 s on one H200.", "rough r²SCAN relaxations of a search, in our DFT code (162 atoms): 9 s on one H200.", "r²SCAN relaxation and single point, in our DFT code (162 atoms): 15 s on one H200.", "single points in HSE06, DD-PBE0, HISS, with the search for lower states, in our DFT code (162 atoms): 49 s on one H200.", "HSE06 relaxation and single point, in our DFT code (162 atoms): 23 s on one H200.", "single points in r²SCAN, HSE06, DD-PBE0, HISS, with the search for lower states, in our DFT code (162 atoms): 124 s on one H200.", "single points in HSE06, with the search for lower states, in our DFT code (162 atoms): 36 s on one H200."]}